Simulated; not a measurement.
{"formula": "Sr2Pd4In3", "space_group": "Cmce", "property": "relaxed structure and formation energy", "method": {"name": "r²SCAN", "program": "dft", "known_error": "On alloys and other crystals with few anions or none in our tests, it missed measured formation enthalpies by 0.05 eV per atom and volumes by 1.5% on average. Its competing phases and elements may have used any of our builds. Put on one zero, their energies agreed within 0.13 meV per atom in nine of ten, but about one magnetic run in fifty ended in another state."}, "notes": ["A learned potential took the relaxation's first steps, and DFT finished it. No distortion of lower symmetry was looked for, except any that an order of spins or orbitals brings, so the crystal may be unstable against one.", "The hull is built from a list of measured and predicted phases of these elements, in the same method. Most of those were relaxed by a learned potential and then loosely by DFT, which in a few left the potential's cell as it was.", "In our tests the cohesive energies of 22 transition metals missed by 0.4 eV per atom on average, and a compound carries its elements' errors in proportion.", "The states at the Fermi level are averaged over about 0.1 eV.", "A label such as Pd1 counts that element's sites, in the structure's order.", "The formation energy is relative to fcc Sr (ferromagnetic in r²SCAN, unlike the real metal; the moments lower that metal by about 8 meV per Sr atom), fcc Pd (ferromagnetic in r²SCAN, unlike the real metal; the moments lower that metal by about 10 meV per Pd atom) and tetragonal In.", "Our list of phases has no other structure of this formula, so none was compared."], "values": {"formation_energy_eV_per_atom": -0.688, "energy_above_hull_meV_per_atom": 31, "cohesive_energy_eV_per_atom": 3.71, "band_gap_eV": 0.0, "states_at_fermi_level_per_eV_per_atom": 0.43, "unenhanced_sommerfeld_coefficient_mJ_per_K2_per_mol_of_atoms": 1.01, "density_g_per_cm3": 7.97, "volume_Å3_per_atom": 21.88, "magnetic_order": "none", "dimensions_of_bonding": 3, "is_polar": false, "nearest_neighbours_Å": {"Pd–In": 2.72, "Sr–Pd": 3.04}, "neighbours": {"Sr": "7 Pd at 3.04 to 3.52 Å, 7 In at 3.37 to 3.70 Å and 1 Sr at 3.69 Å", "Pd1": "3 In (2 at 2.72 and 1 at 2.74 Å), 4 Sr (2 at 3.04 and 2 at 3.52 Å) and 4 Pd (2 at 3.07 and 2 at 3.08 Å)", "Pd2": "5 In (2 at 2.76, 2 at 2.83 and 1 at 2.88 Å), 2 Pd at 3.08 Å and 3 Sr (1 at 3.28 and 2 at 3.32 Å)", "In1": "6 Pd (4 at 2.72 and 2 at 2.88 Å) and 6 Sr (4 at 3.58 and 2 at 3.64 Å) [icosahedron]", "In2": "5 Pd (1 at 2.74, 2 at 2.76 and 2 at 2.83 Å), 2 In at 3.07 Å and 4 Sr (2 at 3.37 and 2 at 3.70 Å)"}, "lowest_mixture_of_other_formulas": [{"formula": "SrPd3In2", "space_group": "P6mm", "share_of_atoms": 0.667, "formation_energy_eV_per_atom": -0.719, "structure_is_from": "our own calculations"}, {"formula": "SrPdIn", "space_group": "Pnma", "share_of_atoms": 0.333, "formation_energy_eV_per_atom": -0.72, "structure_is_from": "the Materials Project"}], "energy_above_that_mixture_meV_per_atom": 31}, "structure": {"cell": {"a": 6.141, "b": 16.696, "c": 7.682}, "sites": [["Sr", "8f", 0, 0.1036, 0.4165], ["Pd", "8e", 0.25, 0.4303, 0.25], ["Pd", "8f", 0, 0.1721, 0.0168], ["In", "4a", 0, 0, 0], ["In", "8e", 0.25, 0.2661, 0.25]], "relaxed_in": "r²SCAN", "before_relaxation": {"source": "a calculated one from the Alexandria database", "space_group": "Cmce", "cell": {"a": 6.169, "b": 16.731, "c": 7.824}, "sites": [["Sr", "8f", 0, 0.1041, 0.4156], ["Pd", "8e", 0.25, 0.4319, 0.25], ["Pd", "8f", 0, 0.1722, 0.0177], ["In", "4a", 0, 0, 0], ["In", "8e", 0.25, 0.2667, 0.25]]}}, "notes_on_the_results": {"notes": ["The relaxed crystal is itself among the listed phases, one from Alexandria.", "No lower state came from starting with parallel spins."]}, "run_times": {"relaxation_and_ground_state": ["The learned potential PET-MAD, first guess at the structure, which DFT may not use (18 atoms): 14 s on 4 vCPUs (AMD EPYC).", "r²SCAN single point, 5 runs (18 atoms): from 23 s (96 k-points, light settings) to 63 s (216 k-points) on 4 vCPUs (Intel Xeon), summing to 3.5 min.", "r²SCAN relaxation, 2 runs (18 atoms, 5 steps): 4 s (120 k-points) and 4 s (216 k-points) on one H100 GPU.", "r²SCAN single point with band energies (18 atoms, 120 k-points, bands at 116 k-points): 20 s on 16 vCPUs (AMD EPYC).", "Together these used 20 vCPU-minutes and 8 s of an H100."]}}